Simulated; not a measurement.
{"formula": "Sr4SbAs", "space_group": "P4/mmm", "property": "Bader charges", "method": {"name": "r²SCAN+rVV10, with Bader's analysis of the density", "program": "our DFT code", "known_error": "In our tests on over 100 crystals, our DFT code's and VASP's mean charges of an element differed by 0.01 e in the median, and by about 0.3 e at most, in perchlorates, where our DFT code's match a calculation with all the electrons."}, "notes": ["A Bader charge is not an oxidation state: in a salt it's usually smaller, and in an alloy it also counts how the atoms share the space.", "Our own script averages the atoms' charges, and gives any maximum of the density on a bond between two like atoms of a non-metal or metalloid to those atoms.", "Electrons between the atoms, as in an electride, count as an atom's unless the density has a maximum there.", "The values leave out spin–orbit coupling."], "structure": {"cell": {"a": 5.354, "c": 7.625}, "sites": [["Sr", "4i", 0, 0.5, 0.2632], ["Sb", "1a", 0, 0, 0], ["As", "1d", 0.5, 0.5, 0.5]], "relaxed_in": "r²SCAN+rVV10", "starting_structure": "a calculated one from the Alexandria database"}, "values": {"mean_charges_e": {"Sr": 1.26, "Sb": -2.54, "As": -2.48}, "mean_basin_volumes_Å3": {"Sr": 24.2, "Sb": 66.8, "As": 54.9}}, "ground_state": {"method": "r²SCAN+rVV10", "program": "our DFT code", "energy_above_hull_meV_per_atom": 107, "magnetic_order": "none"}, "run_times": {"this_property": ["Our DFT code, r²SCAN+rVV10 single point with Bader charges (6 atoms, 392 k-points): 32 s on 4 vCPUs (Intel Xeon)."]}}